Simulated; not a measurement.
{"formula": "La2Ni4GeAs3", "space_group": "P-4m2", "property": "electric field gradients and quadrupole couplings", "method": {"name": "r²SCAN", "program": "our DFT code", "known_error": "In our tests on 74 crystals, 83 quadrupole couplings of various elements lay typically 10% from the measured ones, and within 25% four times in five, though small ones can be far off."}, "notes": ["The gradients are for atoms at rest. Vzz is the tensor's principal value of largest size. A coupling is the size of eQVzz/h, for the isotope's tabulated quadrupole moment Q (Stone, IAEA, INDC(NDS)-0833, 2021). A site's number counts its element's sites in the structure's order."], "caution": "Some of these results are doubtful; see the notes after them.", "values": {"sites": {"La": {"Vzz_1e21_V_per_m2": -2.91, "asymmetry": 0.59, "isotope": "139La", "quadrupole_coupling_size_MHz": 14.5, "highest_NQR_line_MHz": 2.99}, "Ni1": {"Vzz_1e21_V_per_m2": 0.67, "asymmetry": 0.0, "isotope": "61Ni", "quadrupole_coupling_size_MHz": 2.63, "highest_NQR_line_MHz": 1.31}, "Ni2": {"Vzz_1e21_V_per_m2": 0.27, "asymmetry": 0.0, "isotope": "61Ni", "quadrupole_coupling_size_MHz": 1.04, "highest_NQR_line_MHz": 0.521}, "Ni3": {"Vzz_1e21_V_per_m2": -1.29, "asymmetry": 0.91, "isotope": "61Ni", "quadrupole_coupling_size_MHz": 5.07, "highest_NQR_line_MHz": 2.86}, "Ge": {"Vzz_1e21_V_per_m2": -12.8, "asymmetry": 0.0, "isotope": "73Ge", "quadrupole_coupling_size_MHz": 60.8, "highest_NQR_line_MHz": 10.1}, "As1": {"Vzz_1e21_V_per_m2": -12.0, "asymmetry": 0.0, "Vzz_axis": "along c", "isotope": "75As", "quadrupole_coupling_size_MHz": 89.9, "highest_NQR_line_MHz": 45.0}, "As2": {"Vzz_1e21_V_per_m2": 2.68, "asymmetry": 0.23, "Vzz_axis": "along c (towards a neighbouring Ni)", "isotope": "75As", "quadrupole_coupling_size_MHz": 20.2, "highest_NQR_line_MHz": 10.2}}}, "structure": {"cell": {"a": 4.198, "c": 9.619}, "sites": [["La", "2g", 0, 0.5, 0.2466], ["Ni", "1a", 0, 0, 0], ["Ni", "1b", 0.5, 0.5, 0], ["Ni", "2g", 0, 0.5, 0.6204], ["Ge", "1c", 0.5, 0.5, 0.5], ["As", "1d", 0, 0, 0.5], ["As", "2g", 0, 0.5, 0.8721]], "relaxed_in": "r²SCAN", "starting_structure": "a calculated one from the Alexandria database"}, "ground_state": {"method": "r²SCAN", "program": "our DFT code", "energy_above_hull_meV_per_atom": 23, "magnetic_order": "none"}, "notes_on_the_results": {"notes": ["By Löwdin's projections, As1's p orbital along the axis of Vzz holds 1.33 electrons, and the two across it 1.15 each on average; As2's p orbital along the axis of Vzz holds 1.28 electrons, and the two across it 1.30 each on average. These counts move charge from anions to cations, so they compare only between sites with like neighbours, and to about 0.03 electron. In our tests an imbalance of under 0.2 electron followed the gradient poorly.", "The gradient at Ni1, Ni2 and Ni3 is less sure than the known error says. In our repeats of gradients over 0.3 × 10²¹ V/m² that passed our other checks, our DFT code's and VASP's sizes differed by over a quarter at 17 of 48 sites of Ni and 12 of 44 of Ir, against 4% of all others.", "At La, Ni1, Ni2, Ni3 and Ge, a coarser mesh of k-points may change the gradient by up to a quarter, or by 0.04 × 10²¹ V/m² where it is small.", "Where the asymmetry is near 1, Vzz's sign and axis say little."]}, "run_times": {"this_property": ["Our DFT code, r²SCAN single point with electric field gradients, 2 runs (10 atoms): 29 s (1,152 k-points) and 40 s (2,352 k-points) on 16 vCPUs (AMD EPYC).", "Our DFT code, r²SCAN single point (10 atoms, 576 k-points): 60 s on 4 vCPUs (AMD EPYC).", "Together these used 22 vCPU-minutes."]}}